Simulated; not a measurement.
{"series": "Ions by the loss of Me from ZrMeFₙ, in the gas", "what_changes": "the number of F ligands, n", "about": "These values are gathered from the members' own records, and the series may have further members that aren't given here. A pair of members is compared in the methods that have both. The methods disagree on it if two put it in opposite orders, each by more than any stated margin, and it's otherwise too close to tell if one is within that margin. Signs are counted likewise. A percentage is null where the mean size is within the margin. Agreement between methods doesn't show that they're right.", "quantities": [{"quantity": "the threshold at 0 K of dissociative attachment, with the electron on what is lost, in eV", "methods_and_checks": ["A threshold is the least energy that an electron has to bring for the parts at rest, with no barrier or resonance calculated, and a negative one means that the step gives out energy. Single points in PySCF, in a triple-zeta basis with diffuse functions (quadruple zeta for CCSD(T)), on ωB97X-D3(BJ) structures, with a shared spin–orbit shift and, unless the value is vertical, zero-point energy. A member may never have been made. Each ion has the lowest form that any start reached. Other isomers weren't searched for, and may lie lower. Thresholds of attachment aren't checked against measurements."], "members": [{"member": "e⁻ + ZrMe → Zr + CH3⁻", "note": "The methods disagree on the spin of ZrMe: the quartet is lower in PBE0-D3(BJ) and r²SCAN-D4, by up to 0.15 eV. The relaxed ZrMe is taken as the doublet in every method. In the reference determinant of CCSD(T), ZrMe is a mixture of spins (⟨S²⟩ is 1.03, against 0.75 for a pure doublet), which makes CCSD(T) and B2GP-PLYP-D3(BJ) less sure. Its own record has more doubts.", "ωB97M-V": 2.55, "PBE0-D3(BJ)": 2.82, "r²SCAN-D4": 2.78, "B2GP-PLYP-D3(BJ)": 2.55, "CCSD(T)": 2.52}, {"member": "e⁻ + ZrMeF → ZrF + CH3⁻", "note": "The methods disagree on the spin of ZrF: the quartet is lower in PBE0-D3(BJ) and r²SCAN-D4, by up to 0.18 eV. The relaxed ZrF is taken as the doublet in every method. The singlet of ZrMeF lies too close to its triplet to be sure of its spin. Its own record has more doubts.", "ωB97M-V": 2.84, "PBE0-D3(BJ)": 3.25, "r²SCAN-D4": 3.1, "B2GP-PLYP-D3(BJ)": 2.97, "CCSD(T)": 2.7}, {"member": "e⁻ + ZrMeF2 → ZrF2 + CH3⁻", "note": "The singlet of ZrF2 lies too close to its triplet to be sure of its spin.", "ωB97M-V": 3.2, "PBE0-D3(BJ)": 3.22, "r²SCAN-D4": 3.16, "B2GP-PLYP-D3(BJ)": 3.24, "CCSD(T)": 3.17}, {"member": "e⁻ + ZrMeF3 → ZrF3 + CH3⁻", "ωB97M-V": 3.12, "PBE0-D3(BJ)": 3.16, "r²SCAN-D4": 3.1, "B2GP-PLYP-D3(BJ)": 3.17, "CCSD(T)": 3.09}], "agreement": {"margin": 0.05, "all methods": {"on_each_member's_sign": {"agree": 4, "disagree": 0}, "on_each_pair's_order": {"agree": 4, "disagree": 1, "too_close_to_tell": 1}}, "PBE0-D3(BJ) against ωB97M-V": {"on_each_member's_sign": {"agree": 4, "disagree": 0}, "on_each_pair's_order": {"agree": 4, "disagree": 1, "too_close_to_tell": 1}, "mean_difference": 0.185, "mean_absolute_difference_as_percent_of_the_mean_size": 6.3, "mean_absolute_difference_in_changes_between_members_as_percent_of_their_mean_size": 62.8}, "r²SCAN-D4 against ωB97M-V": {"on_each_member's_sign": {"agree": 4, "disagree": 0}, "on_each_pair's_order": {"agree": 5, "disagree": 0, "too_close_to_tell": 1}, "mean_difference": 0.108, "mean_absolute_difference_as_percent_of_the_mean_size": 4.7, "mean_absolute_difference_in_changes_between_members_as_percent_of_their_mean_size": 51.6}, "B2GP-PLYP-D3(BJ) against ωB97M-V": {"on_each_member's_sign": {"agree": 4, "disagree": 0}, "on_each_pair's_order": {"agree": 6, "disagree": 0}, "mean_difference": 0.055, "mean_absolute_difference_as_percent_of_the_mean_size": 1.9, "mean_absolute_difference_in_changes_between_members_as_percent_of_their_mean_size": 17.9}, "CCSD(T) against ωB97M-V": {"on_each_member's_sign": {"agree": 4, "disagree": 0}, "on_each_pair's_order": {"agree": 6, "disagree": 0}, "mean_difference": -0.0575, "mean_absolute_difference_as_percent_of_the_mean_size": 2.0, "mean_absolute_difference_in_changes_between_members_as_percent_of_their_mean_size": 14.8}}}, {"quantity": "the threshold at 0 K of dissociative ionisation, in eV", "methods_and_checks": ["A threshold is the least energy that an electron has to bring for the parts at rest, with no barrier or resonance calculated, and a negative one means that the step gives out energy. Single points in PySCF, in a triple-zeta basis with diffuse functions (quadruple zeta for CCSD(T)), on ωB97X-D3(BJ) structures, with a shared spin–orbit shift and, unless the value is vertical, zero-point energy. A member may never have been made. Each ion has the lowest form that any start reached. Other isomers weren't searched for, and may lie lower. The check that follows covers only the members that are marked as within it. On 16 measured thresholds of dissociative ionisation (of halomethanes, three hydrides and three carbonyls), ωB97M-V is off by a mean of 0.25 eV (2.1%), which passes the limit of 3% that was set beforehand, as do its trends."], "members": [{"member": "e⁻ + ZrMe → Zr⁺ + CH3 + 2 e⁻", "note": "The methods disagree on the spin of ZrMe: the quartet is lower in PBE0-D3(BJ) and r²SCAN-D4, by up to 0.15 eV. The relaxed ZrMe is taken as the doublet in every method. In the reference determinant of CCSD(T), ZrMe is a mixture of spins (⟨S²⟩ is 1.03, against 0.75 for a pure doublet), which makes CCSD(T) and B2GP-PLYP-D3(BJ) less sure. Its own record has more doubts.", "ωB97M-V": 9.16, "PBE0-D3(BJ)": 9.07, "r²SCAN-D4": 9.01, "B2GP-PLYP-D3(BJ)": 9.02, "CCSD(T)": 9.19}, {"member": "e⁻ + ZrMeF → ZrF⁺ + CH3 + 2 e⁻", "note": "The singlet of ZrMeF lies too close to its triplet to be sure of its spin.", "ωB97M-V": 9.66, "PBE0-D3(BJ)": 9.73, "r²SCAN-D4": 9.62, "B2GP-PLYP-D3(BJ)": 9.62, "CCSD(T)": 9.65}, {"member": "e⁻ + ZrMeF3 → ZrF3⁺ + CH3 + 2 e⁻", "ωB97M-V": 11.06, "PBE0-D3(BJ)": 11.0, "r²SCAN-D4": 10.82, "B2GP-PLYP-D3(BJ)": 11.06, "CCSD(T)": 11.08}], "agreement": {"margin": 0.05, "all methods": {"on_each_member's_sign": {"agree": 3, "disagree": 0}, "on_each_pair's_order": {"agree": 3, "disagree": 0}}, "PBE0-D3(BJ) against ωB97M-V": {"on_each_member's_sign": {"agree": 3, "disagree": 0}, "on_each_pair's_order": {"agree": 3, "disagree": 0}, "mean_difference": -0.0267, "mean_absolute_difference_as_percent_of_the_mean_size": 0.7, "mean_absolute_difference_in_changes_between_members_as_percent_of_their_mean_size": 8.4}, "r²SCAN-D4 against ωB97M-V": {"on_each_member's_sign": {"agree": 3, "disagree": 0}, "on_each_pair's_order": {"agree": 3, "disagree": 0}, "mean_difference": -0.143, "mean_absolute_difference_as_percent_of_the_mean_size": 1.4, "mean_absolute_difference_in_changes_between_members_as_percent_of_their_mean_size": 10.5}, "B2GP-PLYP-D3(BJ) against ωB97M-V": {"on_each_member's_sign": {"agree": 3, "disagree": 0}, "on_each_pair's_order": {"agree": 3, "disagree": 0}, "mean_difference": -0.06, "mean_absolute_difference_as_percent_of_the_mean_size": 0.6, "mean_absolute_difference_in_changes_between_members_as_percent_of_their_mean_size": 7.4}, "CCSD(T) against ωB97M-V": {"on_each_member's_sign": {"agree": 3, "disagree": 0}, "on_each_pair's_order": {"agree": 3, "disagree": 0}, "mean_difference": 0.0133, "mean_absolute_difference_as_percent_of_the_mean_size": 0.2, "mean_absolute_difference_in_changes_between_members_as_percent_of_their_mean_size": 2.1}}}, {"quantity": "the threshold at 0 K of dissociative attachment, with the electron on what remains, in eV", "methods_and_checks": ["A threshold is the least energy that an electron has to bring for the parts at rest, with no barrier or resonance calculated, and a negative one means that the step gives out energy. Single points in PySCF, in a triple-zeta basis with diffuse functions (quadruple zeta for CCSD(T)), on ωB97X-D3(BJ) structures, with a shared spin–orbit shift and, unless the value is vertical, zero-point energy. A member may never have been made. Each ion has the lowest form that any start reached. Other isomers weren't searched for, and may lie lower. Thresholds of attachment aren't checked against measurements."], "members": [{"member": "e⁻ + ZrMe → Zr⁻ + CH3", "note": "The methods disagree on the spin of ZrMe: the quartet is lower in PBE0-D3(BJ) and r²SCAN-D4, by up to 0.15 eV. The relaxed ZrMe is taken as the doublet in every method. In the reference determinant of CCSD(T), ZrMe is a mixture of spins (⟨S²⟩ is 1.03, against 0.75 for a pure doublet), which makes CCSD(T) and B2GP-PLYP-D3(BJ) less sure. Its own record has more doubts.", "ωB97M-V": 2.31, "PBE0-D3(BJ)": 2.14, "r²SCAN-D4": 1.98, "B2GP-PLYP-D3(BJ)": 2.3, "CCSD(T)": 2.26}, {"member": "e⁻ + ZrMeF → ZrF⁻ + CH3", "note": "The singlet of ZrMeF lies too close to its triplet to be sure of its spin. In the reference determinant of B2GP-PLYP-D3(BJ), ZrF⁻ is a mixture of spins (⟨S²⟩ is 2.21, against 2.00 for a pure triplet), which makes B2GP-PLYP-D3(BJ) less sure.", "ωB97M-V": 2.11, "PBE0-D3(BJ)": 2.18, "r²SCAN-D4": 2.12, "B2GP-PLYP-D3(BJ)": 2.21, "CCSD(T)": 1.98}, {"member": "e⁻ + ZrMeF3 → ZrF3⁻ + CH3", "ωB97M-V": 2.16, "PBE0-D3(BJ)": 2.19, "r²SCAN-D4": 2.14, "B2GP-PLYP-D3(BJ)": 2.1, "CCSD(T)": 2.03}], "agreement": {"margin": 0.05, "all methods": {"on_each_member's_sign": {"agree": 3, "disagree": 0}, "on_each_pair's_order": {"agree": 0, "disagree": 2, "too_close_to_tell": 1}}, "PBE0-D3(BJ) against ωB97M-V": {"on_each_member's_sign": {"agree": 3, "disagree": 0}, "on_each_pair's_order": {"agree": 0, "disagree": 0, "too_close_to_tell": 3}, "mean_difference": -0.0233, "mean_absolute_difference_as_percent_of_the_mean_size": 4.1, "mean_absolute_difference_in_changes_between_members_as_percent_of_their_mean_size": 120.0}, "r²SCAN-D4 against ωB97M-V": {"on_each_member's_sign": {"agree": 3, "disagree": 0}, "on_each_pair's_order": {"agree": 0, "disagree": 2, "too_close_to_tell": 1}, "mean_difference": -0.113, "mean_absolute_difference_as_percent_of_the_mean_size": 5.5, "mean_absolute_difference_in_changes_between_members_as_percent_of_their_mean_size": 170.0}, "B2GP-PLYP-D3(BJ) against ωB97M-V": {"on_each_member's_sign": {"agree": 3, "disagree": 0}, "on_each_pair's_order": {"agree": 2, "disagree": 0, "too_close_to_tell": 1}, "mean_difference": 0.01, "mean_absolute_difference_as_percent_of_the_mean_size": 2.6, "mean_absolute_difference_in_changes_between_members_as_percent_of_their_mean_size": 80.0}, "CCSD(T) against ωB97M-V": {"on_each_member's_sign": {"agree": 3, "disagree": 0}, "on_each_pair's_order": {"agree": 2, "disagree": 0, "too_close_to_tell": 1}, "mean_difference": -0.103, "mean_absolute_difference_as_percent_of_the_mean_size": 4.7, "mean_absolute_difference_in_changes_between_members_as_percent_of_their_mean_size": 40.0}}}]}